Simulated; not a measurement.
{"material": "amorphous SiO₂/largely crystalline HfO₂ with an oxide layer of 75% In and 25% Mg", "family": "dipole layers between amorphous silica and largely crystalline hafnia", "design": {"dopant": "Mg", "codopant": "In", "share": 75}, "added_cations_1e14_per_cm2": {"In": 5.44, "Mg": 1.81}, "method": "Learned potentials made this structure. NEP89 quenched the two films, and PET-MAD relaxed them, and then, with every mass set to 25 u, melted the middle of the stack at 5000 K, held it at 3200 K for 4.5 ps, cooled it to 1400 K in 9 ps and then to 100 K, and relaxed it. r²SCAN at 500 eV (PAW, Γ point, dipole correction) then relaxed it for up to 12 steps, towards 0.12 eV/Å. Atoms tagged 0 stayed where the potentials put them, and those tagged 2 moved as one body. The undoped stacks' and crystalline oxides' values were calculated beforehand in the DFT code, with the same PAW files. A threshold shift is the vacuum step of a blank, which is the same stack with a layer of HfO₂, less this stack's.", "check_against_measurements": "This method missed its check: for six elements, differences between mean shifts were 0.32 V off, where 0.25 was allowed and predicting no change gives 0.44. That supports a large change's direction, and not its size. The other quantities are unchecked. No measured shift was compared for In.", "limits": "There is no silicon channel, gate metal or fixed charge, and the layer was put at the interface by hand. The potentials have no explicit long-range electrostatics. PET-MAD's energies favour large dipoles more than r²SCAN's do, so it probably exaggerates differences between layers. The slab's free faces can set its gap. The melt's height is fixed by an assumed volume for each oxide, which the added thickness mostly repeats.", "note": "This is one small glass. Its step scatters from glass to glass by 0.6 to 1.2 V, depending on the layer, so only the mean of many is a prediction. A state's shares are as the DFT code divides it among the atoms, and another division would give other shares.", "zero_of_the_shifts": "The blank only adds HfO₂ to HfO₂, which should shift nothing, yet its vacuum step lies 0.26 ± 0.05 V from that of the stack with no layer, for an unknown cause. So the zero of these shifts is unsure by about that much, and those from the blank were mostly more negative than the measured ones.", "threshold_shift_of_all_cells_V": {"mean": -0.276, "standard_error": 0.065, "cells": 128, "mean_from_the_stack_with_no_layer": -0.012}, "r2SCAN": {"vacuum_step_hafnia_less_silica_eV": -1.99, "slab_gap_eV": 2.487, "highest_filled_state_shares": {"O": 0.94, "Si": 0.05, "Hf": 0.0, "In": 0.01, "Mg": 0.0}, "lowest_empty_state_shares": {"O": 0.5, "Si": 0.04, "Hf": 0.02, "In": 0.42, "Mg": 0.01}, "threshold_shift_V": 0.398, "largest_force_left_eV_per_angstrom": 0.115, "dopants": {"In": {"effective_coordination_number": 4.2, "oxygen_bond_angstrom": 2.085, "share_of_its_oxygens_on_Si": 0.45, "share_of_its_oxygens_on_Hf": 0.5}, "Mg": {"effective_coordination_number": 4.07, "oxygen_bond_angstrom": 2.031, "share_of_its_oxygens_on_Si": 0.67, "share_of_its_oxygens_on_Hf": 0.17}}, "Si_O_Si_bridges": 41, "oxygens_on_one_Si": 14, "O_O_bonds": 0}, "structure_from_the_learned_potentials": {"cell_angstrom": [10.5, 10.5, 29.0], "elements": "O O O Si O O Si O O Si Si Si O O Si Si O Si O Si O Si Si Si O O Si O Si O O O Si Si O O Si O O Si O O Si O O O O O O O O O O Si O Si Si O O Si O O O O O O O O Si O O O O O O O Hf Hf Hf Hf Hf Hf O Hf O Hf O O O O Hf O Hf O O O Hf O O Hf O O O O O O Hf Hf O O O O Hf Hf O O O O O O O O O O Hf O O O O O Hf Hf Hf Hf O Hf O Hf O O O O O Hf In O O O In Mg O In Mg O O In O O O In In O O", "tags": "1001000010000011101111011111001000101000010000101111001100011000011101012112222121111112122211222211221111112121212121112122212122112222121212211111111111111111111", "positions_angstrom": [[1.119, 9.512, 17.984], [1.394, 6.51, 7.664], [8.62, 4.161, 5.406], [9.519, 9.883, 13.008], [8.257, 10.079, 8.946], [5.277, 7.773, 5.878], [3.845, 8.242, 6.446], [9.301, 0.424, 6.844], [5.188, 8.564, 10.16], [4.896, 7.31, 9.157], [1.675, 0.043, 9.032], [8.517, 4.153, 8.534], [9.757, 8.275, 7.578], [2.667, 0.768, 7.995], [8.308, 0.103, 10.491], [7.101, 2.037, 11.131], [8.685, 1.678, 10.878], [6.628, 7.547, 6.732], [4.383, 6.071, 10.067], [1.253, 4.2, 16.122], [4.146, 1.921, 10.223], [7.077, 7.051, 12.471], [4.367, 3.67, 6.449], [4.923, 8.84, 11.728], [9.27, 9.663, 11.389], [8.866, 8.601, 13.795], [9.396, 6.162, 10.722], [10.21, 4.508, 16.418], [2.022, 5.938, 6.281], [6.277, 7.185, 8.299], [8.088, 7.079, 11.217], [3.202, 4.806, 6.314], [3.911, 0.792, 6.984], [8.727, 9.536, 7.496], [6.498, 2.733, 9.758], [3.847, 7.892, 8.05], [1.322, 7.038, 16.029], [3.892, 2.138, 6.026], [4.679, 3.568, 8.038], [0.535, 7.675, 8.384], [0.061, 2.708, 6.575], [1.535, 3.126, 14.97], [7.195, 4.681, 6.077], [7.486, 8.92, 6.664], [1.434, 8.998, 8.628], [0.747, 5.16, 5.564], [8.75, 0.729, 13.436], [3.81, 9.864, 6.203], [10.376, 7.011, 9.727], [2.763, 1.79, 12.497], [6.739, 0.393, 10.998], [0.612, 9.914, 13.332], [7.202, 4.192, 7.614], [10.064, 4.243, 6.226], [10.188, 5.75, 12.058], [4.288, 6.105, 11.716], [5.148, 2.332, 8.967], [7.341, 6.294, 6.015], [0.371, 0.977, 8.831], [3.399, 0.948, 11.301], [2.243, 0.12, 10.521], [2.702, 7.331, 5.692], [9.688, 4.899, 7.677], [8.979, 2.593, 8.651], [5.714, 4.137, 5.599], [3.35, 5.0, 12.329], [5.853, 5.889, 12.263], [8.611, 4.922, 9.959], [9.943, 1.676, 7.699], [2.058, 5.589, 15.659], [5.21, 1.019, 7.98], [3.884, 7.623, 12.16], [9.926, 0.796, 23.594], [3.076, 1.863, 19.446], [1.098, 1.528, 17.889], [1.176, 3.189, 21.578], [2.929, 4.606, 22.059], [1.176, 1.944, 23.166], [8.182, 7.188, 23.169], [9.557, 5.616, 17.962], [6.428, 4.607, 22.058], [8.156, 3.0, 19.513], [5.948, 4.928, 15.57], [8.048, 8.187, 19.418], [8.143, 9.641, 18.047], [2.747, 0.311, 18.173], [6.416, 0.297, 16.137], [8.188, 8.438, 21.586], [6.238, 8.05, 15.727], [1.178, 5.717, 21.778], [9.929, 9.852, 22.072], [1.18, 8.438, 21.586], [1.232, 2.916, 19.399], [8.126, 1.738, 17.757], [9.932, 8.485, 23.548], [2.928, 8.486, 23.542], [8.177, 1.941, 23.164], [2.926, 3.239, 23.534], [6.308, 7.158, 19.197], [6.522, 3.445, 16.757], [9.927, 3.237, 23.539], [4.677, 0.468, 21.775], [9.956, 9.582, 19.931], [2.851, 7.046, 19.757], [6.399, 9.569, 19.945], [4.674, 9.866, 18.065], [4.608, 8.294, 19.453], [3.064, 5.662, 18.29], [4.679, 5.721, 21.771], [10.324, 7.137, 15.462], [6.425, 3.238, 23.53], [2.946, 4.363, 19.91], [2.926, 9.855, 22.068], [6.489, 0.434, 18.261], [2.932, 6.044, 23.587], [6.494, 1.774, 19.801], [8.18, 0.464, 21.78], [10.008, 4.37, 19.613], [7.572, 2.946, 15.172], [9.913, 1.848, 19.693], [2.927, 0.798, 23.59], [3.092, 0.196, 16.102], [1.175, 0.466, 21.781], [4.675, 3.194, 21.575], [6.427, 9.855, 22.067], [9.81, 7.065, 19.477], [6.429, 6.044, 23.586], [4.158, 7.264, 17.63], [8.183, 3.189, 21.578], [8.18, 5.717, 21.775], [9.903, 0.346, 18.248], [4.829, 3.146, 19.476], [4.676, 1.944, 23.16], [4.68, 7.19, 23.165], [9.928, 6.042, 23.591], [9.929, 4.604, 22.063], [2.26, 8.237, 15.568], [1.179, 7.189, 23.17], [6.631, 2.88, 12.397], [6.43, 8.486, 23.539], [2.854, 9.594, 19.889], [4.678, 8.443, 21.583], [6.425, 0.798, 23.588], [1.08, 8.161, 19.492], [6.932, 4.359, 13.721], [6.273, 8.463, 12.595], [6.473, 4.263, 20.04], [8.214, 7.008, 17.396], [2.341, 3.562, 13.195], [9.767, 6.834, 13.582], [9.902, 0.044, 16.164], [4.759, 9.422, 15.894], [8.302, 8.131, 15.662], [7.818, 6.269, 13.729], [4.838, 4.661, 17.99], [6.064, 6.482, 17.087], [5.269, 2.142, 17.672], [1.874, 4.001, 17.647], [4.312, 10.29, 12.044], [1.264, 10.074, 15.224], [8.201, 0.987, 15.32], [7.883, 4.374, 17.917], [1.172, 6.74, 17.706]]}, "structure_after_r2SCAN": {"cell_angstrom": [10.5, 10.5, 29.0], "elements": "O O O Si O O Si O O Si Si Si O O Si Si O Si O Si O Si Si Si O O Si O Si O O O Si Si O O Si O O Si O O Si O O O O O O O O O O Si O Si Si O O Si O O O O O O O O Si O O O O O O O Hf Hf Hf Hf Hf Hf O Hf O Hf O O O O Hf O Hf O O O Hf O O Hf O O O O O O Hf Hf O O O O Hf Hf O O O O O O O O O O Hf O O O O O Hf Hf Hf Hf O Hf O Hf O O O O O Hf In O O O In Mg O In Mg O O In O O O In In O O", "tags": "1001000010000011101111011111001000101000010000101111001100011000011101012112222121111112122211222211221111112121212121112122212122112222121212211111111111111111111", "positions_angstrom": [[1.093, 9.447, 17.856], [1.394, 6.51, 7.664], [8.62, 4.161, 5.406], [9.565, 9.835, 12.927], [8.257, 10.079, 8.946], [5.277, 7.773, 5.878], [3.845, 8.242, 6.446], [9.301, 0.424, 6.844], [5.186, 8.565, 10.156], [4.896, 7.31, 9.157], [1.675, 0.043, 9.032], [8.517, 4.153, 8.534], [9.757, 8.275, 7.578], [2.667, 0.768, 7.995], [8.323, 0.101, 10.477], [7.112, 2.018, 11.102], [8.698, 1.674, 10.854], [6.628, 7.547, 6.732], [4.384, 6.078, 10.073], [1.204, 4.121, 16.015], [4.154, 1.921, 10.223], [7.109, 7.064, 12.476], [4.367, 3.67, 6.449], [4.945, 8.844, 11.722], [9.302, 9.636, 11.318], [8.874, 8.565, 13.703], [9.426, 6.126, 10.706], [10.158, 4.395, 16.313], [2.022, 5.938, 6.281], [6.277, 7.185, 8.299], [8.151, 7.055, 11.251], [3.202, 4.806, 6.314], [3.911, 0.792, 6.984], [8.727, 9.536, 7.496], [6.509, 2.72, 9.739], [3.847, 7.892, 8.05], [1.254, 6.972, 15.932], [3.892, 2.138, 6.026], [4.679, 3.568, 8.038], [0.535, 7.675, 8.384], [0.061, 2.708, 6.575], [1.52, 3.049, 14.871], [7.195, 4.681, 6.077], [7.486, 8.92, 6.664], [1.434, 8.998, 8.628], [0.747, 5.16, 5.564], [8.853, 0.707, 13.358], [3.81, 9.864, 6.203], [10.394, 6.994, 9.725], [2.783, 1.788, 12.484], [6.758, 0.378, 10.996], [0.657, 9.785, 13.23], [7.202, 4.192, 7.614], [10.064, 4.243, 6.226], [10.237, 5.671, 12.021], [4.31, 6.119, 11.718], [5.148, 2.332, 8.967], [7.341, 6.294, 6.015], [0.371, 0.977, 8.831], [3.413, 0.936, 11.29], [2.256, 0.109, 10.517], [2.702, 7.331, 5.692], [9.688, 4.899, 7.677], [8.979, 2.593, 8.651], [5.714, 4.137, 5.599], [3.389, 5.009, 12.356], [5.886, 5.904, 12.247], [8.602, 4.91, 9.96], [9.943, 1.676, 7.699], [1.981, 5.524, 15.543], [5.21, 1.019, 7.98], [3.913, 7.633, 12.179], [9.878, 0.72, 23.464], [3.032, 1.8, 19.335], [1.067, 1.464, 17.785], [1.128, 3.113, 21.448], [2.881, 4.53, 21.93], [1.128, 1.868, 23.036], [8.134, 7.112, 23.04], [9.488, 5.548, 17.809], [6.38, 4.531, 21.929], [8.111, 2.932, 19.382], [5.852, 4.852, 15.458], [7.992, 8.116, 19.286], [8.105, 9.565, 17.918], [2.719, 0.256, 18.054], [6.38, 0.272, 16.004], [8.14, 8.362, 21.457], [6.158, 7.975, 15.594], [1.13, 5.641, 21.649], [9.881, 9.776, 21.942], [1.132, 8.362, 21.456], [1.184, 2.852, 19.274], [8.083, 1.662, 17.647], [9.884, 8.409, 23.419], [2.88, 8.411, 23.412], [8.13, 1.865, 23.034], [2.878, 3.163, 23.405], [6.248, 7.093, 19.079], [6.45, 3.359, 16.627], [9.879, 3.161, 23.41], [4.629, 0.392, 21.646], [9.918, 9.511, 19.805], [2.799, 6.983, 19.652], [6.348, 9.501, 19.817], [4.64, 9.784, 17.923], [4.551, 8.224, 19.327], [3.004, 5.596, 18.186], [4.632, 5.645, 21.641], [10.229, 7.016, 15.423], [6.377, 3.162, 23.4], [2.891, 4.297, 19.793], [2.878, 9.779, 21.939], [6.45, 0.362, 18.141], [2.885, 5.968, 23.458], [6.454, 1.702, 19.679], [8.132, 0.389, 21.65], [9.954, 4.31, 19.471], [7.549, 2.911, 15.068], [9.865, 1.782, 19.574], [2.879, 0.722, 23.461], [3.066, 0.152, 15.983], [1.127, 0.39, 21.651], [4.627, 3.118, 21.446], [6.379, 9.78, 21.938], [9.75, 7.004, 19.316], [6.381, 5.968, 23.457], [4.096, 7.189, 17.524], [8.135, 3.113, 21.448], [8.132, 5.642, 21.646], [9.863, 0.288, 18.122], [4.774, 3.081, 19.353], [4.628, 1.868, 23.03], [4.633, 7.115, 23.036], [9.88, 5.966, 23.462], [9.881, 4.528, 21.934], [2.162, 8.171, 15.44], [1.131, 7.113, 23.041], [6.63, 2.86, 12.361], [6.382, 8.41, 23.41], [2.818, 9.534, 19.761], [4.631, 8.367, 21.454], [6.377, 0.722, 23.459], [1.028, 8.099, 19.361], [6.889, 4.365, 13.65], [6.308, 8.476, 12.57], [6.424, 4.192, 19.907], [8.113, 6.916, 17.265], [2.292, 3.574, 13.099], [9.805, 6.805, 13.494], [9.903, 0.067, 16.061], [4.748, 9.412, 15.733], [8.194, 7.933, 15.476], [7.828, 6.275, 13.754], [4.767, 4.584, 17.867], [5.981, 6.404, 16.962], [5.208, 2.062, 17.569], [1.839, 3.931, 17.53], [4.329, 10.29, 12.046], [1.237, 10.044, 15.13], [8.175, 0.937, 15.195], [7.822, 4.292, 17.774], [1.138, 6.67, 17.602]]}, "run_times": ["melt and quench of 2 cells with the learned potential PET-MAD, 64 runs (163 atoms): 2,043 to 5,865 s each on 4 vCPUs (AMD EPYC, Intel Xeon).", "r²SCAN relaxation, 128 runs (163 atoms): 87 to 713 s each on 16 vCPUs (AMD EPYC, Intel Xeon).", "HSE06 single point, 4 runs (163 atoms): 634 to 851 s each on 16 vCPUs (AMD EPYC, Intel Xeon)."]}